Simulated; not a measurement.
{"formula": "SrIr3Ge2", "space_group": "P6/mmm", "property": "plasma frequency and Fermi velocity", "method": {"name": "r²SCAN", "program": "The DFT code and BoltzTraP2 26.3.1", "known_error": "In our tests on 28 metals, its plasma frequencies missed the measured ones by 13% in the median and were mostly too high, most of all in the magnets Fe and FeSn, at 1.7 and 2.6 times the measured."}, "notes": ["BoltzTraP2 interpolated the bands from 2550 irreducible k-points. The sums over the Fermi surface are at 300 K, without spin–orbit coupling. The plasma frequency is Drude's, unscreened. All electrons are taken to have one mean free path λ, which isn't calculated. Correlations that make electrons heavier are left out."], "structure": {"cell": {"a": 5.711, "c": 3.767}, "sites": [["Sr", "1a", 0, 0, 0], ["Ir", "3g", 0.5, 0, 0.5], ["Ge", "2c", "1/3", "2/3", 0]], "relaxed_in": "r²SCAN", "starting_structure": "a calculated one from the Alexandria database"}, "values": {"plasma_frequency_eV": 5.65, "rms_fermi_velocity_1e5_m_per_s": 7.44, "resistivity_times_mean_free_path_1e-16_ohm_m2": 12.6, "lowest_plasma_frequency_eV": 3.17, "highest_plasma_frequency_eV": 8.7, "resistivity_times_mean_free_path_along_best_axis_1e-16_ohm_m2": 5.82, "resistivity_times_mean_free_path_along_worst_axis_1e-16_ohm_m2": 30.5}, "ground_state": {"method": "r²SCAN", "program": "dft", "energy_above_hull_meV_per_atom": 45, "magnetic_order": "none"}, "notes_on_the_results": {"notes": ["The plasma frequency is 3.17 eV in the ab plane and 8.70 along c, with a root mean square of 5.65. On their own k-mesh, these sums have 0.39 states per eV and atom at the Fermi level.", "The resistivity times λ is 30.5 × 10⁻¹⁶ Ω m² in the ab plane and 5.82 along c, with a harmonic mean of 12.6."]}, "run_times": {"this_property": ["r²SCAN single point with band energies, 6 runs (6 atoms, 539 k-points): from 12 s (bands at 70 k-points) to 33 s (bands at 320 k-points) on 4 vCPUs (AMD EPYC), summing to 2.2 min.", "r²SCAN single point with band energies, 4 runs (6 atoms, 539 k-points): from 7 s (bands at 390 k-points) to 14 s (bands at 1,275 k-points) on 16 vCPUs (AMD EPYC), summing to 48 s.", "BoltzTraP2, band interpolation and Boltzmann transport, 5 runs (6 atoms, 4 bands): from 9 s (171 irreducible k-points) to 74 s (2,550 irreducible k-points) on 4 vCPUs (AMD EPYC), summing to 2.0 min.", "Together these used 30 vCPU-minutes."]}}